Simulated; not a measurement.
{"formula": "RbNaLa2Br8", "space_group": "P2/m", "property": "Bader charges", "method": {"name": "r²SCAN+rVV10, with Bader's analysis of the density", "program": "our DFT code", "known_error": "In our tests on over 100 crystals, our DFT code's and VASP's mean charges of an element differed by 0.01 e in the median, and by about 0.3 e at most, in perchlorates, where our DFT code's match a calculation with all the electrons."}, "notes": ["A Bader charge is not an oxidation state: in a salt it's usually smaller, and in an alloy it also counts how the atoms share the space.", "Our own script averages the atoms' charges, and gives any maximum of the density on a bond between two like atoms of a non-metal or metalloid to those atoms.", "The remaining notes are on the crystal's structure and ground state.", "The gap of a halide in r²SCAN+rVV10 is typically 25 to 35% too narrow, by our tests."], "values": {"mean_charges_e": {"Rb": 0.85, "Na": 0.88, "La": 2.03, "Br": -0.72}, "mean_basin_volumes_Å3": {"Rb": 28.1, "Na": 10.1, "La": 22.2, "Br": 44.0}}, "structure": {"cell": {"a": 6.959, "b": 9.167, "c": 7.025, "beta": 93.25}, "sites": [["Rb", "1a", 0, 0, 0], ["Na", "1b", 0, 0.5, 0], ["La", "2l", 0.5, 0.2568, 0.5], ["Br", "2m", 0.2653, 0, 0.6169], ["Br", "2n", 0.2605, 0.5, 0.6445], ["Br", "4o", 0.265, 0.2779, 0.1513]], "relaxed_in": "r²SCAN+rVV10", "starting_structure": "a calculated one from the Alexandria database"}, "ground_state": {"method": "r²SCAN+rVV10", "program": "our DFT code", "energy_above_hull_meV_per_atom": 111, "magnetic_order": "none"}, "notes_on_the_results": {"notes": ["The basins leave out 3% of the cell, where the density is under 0.001 electrons per bohr³."]}, "run_times": {"this_property": ["Our DFT code, r²SCAN+rVV10 single point with Bader charges (12 atoms, 96 k-points): 16 s on 16 vCPUs (Intel Xeon)."]}}